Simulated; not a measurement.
{"formula": "Sr2RhH7", "space_group": "C2/c", "property": "electric field gradients and quadrupole couplings", "method": {"name": "r²SCAN", "program": "dft", "known_error": "In our tests on 74 crystals, 83 quadrupole couplings of various elements lay typically 10% from the measured ones, and within 25% four times in five, though small ones can be far off."}, "notes": ["The gradients are for atoms at rest. Vzz is the tensor's principal value of largest size. A coupling is the size of eQVzz/h, for the isotope's tabulated quadrupole moment Q (Stone, IAEA, INDC(NDS)-0833, 2021). A site's number counts its element's sites in the structure's order.", "Our tests had no ²H.", "The remaining notes are on the crystal's structure and ground state.", "The gap in r²SCAN is typically 20 to 30% too narrow, by our tests."], "caution": "Some of these results are doubtful; see the notes after them.", "values": {"sites": {"Sr1": {"Vzz_1e21_V_per_m2": 3.34, "asymmetry": 0.86, "isotope": "87Sr", "quadrupole_coupling_size_MHz": 24.6, "highest_NQR_line_MHz": 3.85}, "Sr2": {"Vzz_1e21_V_per_m2": 3.71, "asymmetry": 0.65, "isotope": "87Sr", "quadrupole_coupling_size_MHz": 27.3, "highest_NQR_line_MHz": 4.4}, "Rh": {"Vzz_1e21_V_per_m2": 2.49, "asymmetry": 0.51}, "H1": {"Vzz_1e21_V_per_m2": -0.067, "asymmetry": 0.68, "Vzz_axis": "at 90° to its shortest bond (to Sr)", "isotope": "2H", "quadrupole_coupling_size_MHz": 0.0047, "highest_NQR_line_MHz": 0.0043}, "H2": {"Vzz_1e21_V_per_m2": 1.03, "asymmetry": 0.15, "Vzz_axis": "towards a neighbouring Rh", "isotope": "2H", "quadrupole_coupling_size_MHz": 0.072, "highest_NQR_line_MHz": 0.056}, "H3": {"Vzz_1e21_V_per_m2": 1.01, "asymmetry": 0.06, "Vzz_axis": "towards a neighbouring Rh", "isotope": "2H", "quadrupole_coupling_size_MHz": 0.07, "highest_NQR_line_MHz": 0.053}, "H4": {"Vzz_1e21_V_per_m2": 0.94, "asymmetry": 0.17, "Vzz_axis": "towards a neighbouring Rh", "isotope": "2H", "quadrupole_coupling_size_MHz": 0.065, "highest_NQR_line_MHz": 0.051}, "H5": {"Vzz_1e21_V_per_m2": 1.09, "asymmetry": 0.11, "Vzz_axis": "towards a neighbouring Rh", "isotope": "2H", "quadrupole_coupling_size_MHz": 0.075, "highest_NQR_line_MHz": 0.059}, "H6": {"Vzz_1e21_V_per_m2": 1.03, "asymmetry": 0.1, "Vzz_axis": "towards a neighbouring Rh", "isotope": "2H", "quadrupole_coupling_size_MHz": 0.071, "highest_NQR_line_MHz": 0.055}, "H7": {"Vzz_1e21_V_per_m2": 1.08, "asymmetry": 0.13, "Vzz_axis": "towards a neighbouring Rh", "isotope": "2H", "quadrupole_coupling_size_MHz": 0.074, "highest_NQR_line_MHz": 0.058}}}, "structure": {"cell": {"a": 13.575, "b": 9.613, "c": 8.082, "beta": 114.06}, "sites": [["Sr", "8f", 0.0948, 0.1679, 0.0258], ["Sr", "8f", 0.1426, 0.4277, 0.4736], ["Rh", "8f", 0.17, 0.1463, 0.6978], ["H", "8f", 0.0527, 0.4001, 0.1271], ["H", "8f", 0.0799, 0.0433, 0.7216], ["H", "8f", 0.0999, 0.1484, 0.4743], ["H", "8f", 0.1018, 0.2849, 0.7227], ["H", "8f", 0.237, 0.0087, 0.6827], ["H", "8f", 0.2371, 0.2541, 0.3255], ["H", "8f", 0.2439, 0.1442, 0.9172]], "relaxed_in": "r²SCAN", "starting_structure": "a guess, made by putting other elements into another crystal's structure, and relaxing or resizing it with learned potentials"}, "ground_state": {"method": "r²SCAN", "program": "dft", "energy_above_hull_meV_per_atom": 0, "magnetic_order": "none"}, "notes_on_the_results": {"notes": ["Where the asymmetry is near 1, Vzz's sign and axis say little."]}, "run_times": {"this_property": ["r²SCAN single point with electric field gradients (40 atoms, 80 k-points): 16 s on 16 vCPUs (Intel Xeon)."]}}